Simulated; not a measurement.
{"formula": "CaAu2Ga2", "space_group": "I4/mmm", "property": "Mössbauer parameters", "of": {"nucleus": "197Au"}, "method": {"name": "r²SCAN", "program": "dft", "known_error": "Those of linear gold(I) were 11 to 38% too small, and those of square-planar gold(III) up to 1.9 mm/s off, most of all where the measured one is near zero."}, "notes": ["Spin–orbit coupling is left out, which can move the gradients at and beside Au. In our tests it moved some heavy elements' by next to nothing, and Bi's in Bi₂Se₃ by over half.", "The line was fitted to shifts from −1.47 to +2.45 mm/s, so one outside that range may be further off."], "caution": "Some of these results are doubtful; see the notes after them.", "values": {"sites": {"Au": {"isomer_shift_mm_per_s": null, "quadrupole_splitting_mm_per_s": 0.15}}}, "structure": {"cell": {"a": 4.481, "c": 10.16}, "sites": [["Ca", "2a", 0, 0, 0], ["Au", "4d", 0, 0.5, 0.25], ["Ga", "4e", 0, 0, 0.3775]], "relaxed_in": "r²SCAN", "starting_structure": "a calculated one from the Alexandria database"}, "ground_state": {"method": "r²SCAN", "program": "dft", "energy_above_hull_meV_per_atom": 31, "magnetic_order": "none"}, "notes_on_the_results": {"notes": ["The parameters are for atoms at rest. Velocities are for the γ ray of 77.3 keV. The splitting has the sign of eQVzz, for the ground level's tabulated quadrupole moment Q of +547 mb (Stone, IAEA, INDC(NDS)-0833, 2021).", "At Au the isomer shift comes out as +3.26 mm/s.", "At Au, a coarser mesh of k-points changes the quadrupole splitting by 0.04 mm/s.", "So its gradient, in 10²¹ V/m², isn't given as a value: Vzz = +1.45 along c and η = 0.", "By Löwdin's projections in the DFT code, Au's d orbitals hold 9.61 electrons, and dxy + dx²−y² − (dxz + dyz)/2 − dz² is 0.00, with z along the axis of Vzz. These counts move charge from anions to cations, so they compare only between sites with like neighbours, and to about 0.03 electron. A positive imbalance makes Vzz more positive, but uneven p orbitals, which aren't counted, often outweigh it.", "The isomer shift is against a source in Pt, from the density at the nucleus by a straight line that is fitted to the measured shifts of 12 sites. It misses those by nearly a fifth of their range, so the shift isn't given as a value.", "The remaining notes are on the crystal's structure and ground state.", "The crystal lies 31 meV per atom above another structure of this formula, one built by analogy with a form of SrAu₂Ga₂, in space group P4/nmm."]}, "run_times": {"this_property": ["r²SCAN single point with electric field gradients (5 atoms, 3,888 k-points): 24 s on 4 vCPUs (Intel Xeon).", "r²SCAN single point with electric field gradients on a coarser k-mesh as a check (5 atoms, 2,025 k-points): 28 s on 4 vCPUs (Intel Xeon).", "r²SCAN single point (5 atoms, 864 k-points): 25 s on 4 vCPUs (Intel Xeon).", "Together these used 5.1 vCPU-minutes."]}}